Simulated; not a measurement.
{"formula": "CaAcAgTe3", "space_group": "P2_1/m", "property": "point defect", "of": {"defect": "Zr on Ac's site"}, "method": {"name": "HSE06 supercell at one k-point, with the atoms held where r²SCAN+rVV10 left them after a search in PBEsol, and corrected for its size", "program": "VASP 6.6.1, with our DFT code for the band gap and the permittivities, and pydefect 0.10.1 for the correction", "known_error": "Twenty donors' levels were 0.13 eV from measured ones on average, but the eight deeper than 0.1 eV were 0.3 off and the worst 1.2."}, "notes": ["Charges from +1 to −1 were calculated, in a supercell of 48 atoms whose images lie 11.8 Å apart. There, at one mean-value k-point, away from Γ, VASP relaxed eleven defect structures with PBEsol, and then, with r²SCAN+rVV10, the best at each charge that the defect held. A relaxation stops, often at its first step in the second functional, once it is predicted to gain under 4 meV more in the first or 8 meV in the second, and that gain is counted. One that runs out of steps may have up to 50 meV left. The size correction (after Kumagai and Oba) uses a static permittivity of 12.0 to 15.8 by axis.", "Where Zr has a partly filled d or f shell, its levels are less sure, since its structures and spins come from semilocal functionals, and a hybrid too can misplace such a shell.", "Only the nearest neighbours are listed, so longer bonds may be left out.", "The remaining notes are on the crystal's structure and ground state.", "r²SCAN+rVV10 puts Cu's and Ag's filled d levels too high, so such a compound's gap is typically 0.6 to 1.1 eV too narrow, and can close.", "With spin–orbit coupling a gap in r²SCAN+rVV10 is usually too narrow, so it needn't be nearer the real one than the gap without."], "structure": {"cell": {"a": 9.079, "b": 4.47, "c": 9.881, "beta": 103.24}, "sites": [["Ag", "2e", 0.0786, 0.25, 0.0779], ["Ca", "2e", 0.6677, 0.25, 0.6609], ["Ac", "2e", 0.1873, 0.25, 0.7414], ["Te", "2e", 0.093, 0.25, 0.3696], ["Te", "2e", 0.5739, 0.25, 0.3353], ["Te", "2e", 0.7505, 0.25, 0.9899]], "relaxed_in": "r²SCAN+rVV10", "starting_structure": "a calculated one from the Alexandria database"}, "values": {"host_band_gap_eV": 1.48, "stable_charges": [1, 0], "transition_levels": [{"charges": "+1/0", "above_valence_band_eV": 1.03, "below_conduction_band_eV": 0.45}]}, "ground_state": {"method": "r²SCAN+rVV10", "program": "our DFT code", "energy_above_hull_meV_per_atom": 21, "magnetic_order": "none"}, "notes_on_the_results": {"notes": ["VASP then ran HSE06 on four of the defect's structures and on the perfect cell, with the atoms held. Those are the states that were stable in r²SCAN or might become so, with any other spin that lay lowest in PBEsol but that neither of the two could hold, and the hybrid hasn't tested any other charge. The valence-band top is the perfect cell's highest level, moved by r²SCAN's step from its k-point to the true top, and the gap of 1.5 eV is HSE06's by our DFT code. These values leave out spin–orbit coupling, which narrows the ground state's gap by 0.21 eV.", "As the Fermi level rises through the gap, the defect's charge goes from +1 to 0. (+1/0) lies 1.03 eV above the valence-band top and 0.45 eV below the conduction-band bottom. No negative state was found to be stable in the gap (though the crossing (0/−1) lies only 0.16 eV inside the conduction band).", "Counting from the valence-band top, the study from r²SCAN+rVV10's energies, in the same gap, has (+1/0) at 1.09 eV.", "At a charge of +1, it has 7 Te at 3.02 to 3.58 Å and 3 Ag at 3.70 to 4.01 Å, where Ac had 7 Te at 3.32 to 3.58 Å and 3 Ag at 3.68 to 4.00 Å. At a charge of 0, with one unpaired electron and 89% of the atoms' spin on one Zr, it has 7 Te at 3.08 to 3.53 Å and 3 Ag at 3.71 to 4.00 Å, where Ac had 7 Te at 3.32 to 3.58 Å and 3 Ag at 3.68 to 4.00 Å."]}, "run_times": {"this_property": ["Our DFT code, r²SCAN single point, 2 runs (12 atoms): 26 s (30 k-points) and 66 s (100 k-points) on 4 vCPUs (Intel Xeon).", "Our DFT code, r²SCAN single point with band energies (12 atoms, 30 k-points, bands at 68 k-points): 12 s on 16 vCPUs (AMD EPYC).", "Our DFT code, r²SCAN single point with band energies, 3 runs (12 atoms): from 30 s (30 k-points, bands at 20 k-points) to 34 s (48 k-points, bands at 4 k-points) on 4 vCPUs (Intel Xeon), summing to 98 s.", "Our DFT code, HSE06 single point with band energies (12 atoms, 30 k-points, bands at 3 k-points): 2.8 min on 32 vCPUs (Intel Xeon).", "Our DFT code, r²SCAN DFPT Γ-point phonons, permittivity and Born charges with their ground state (12 atoms, 72 k-points, 192-point k-mesh for the field's response in a reduced basis): 14 min on 16 vCPUs (AMD EPYC).", "pydefect, finite-size charge corrections, 19 runs: 2 to 5 s each on 4 vCPUs (Intel Xeon), summing to 55 s.", "Its runs, timed or not, include those on the perfect crystal, and the semilocal search for the defect's structures."]}}